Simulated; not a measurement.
{"subject": "A step of wet etching: the Ge–H bond of Ge(SiH₃)₃–H, attacked in water by HF, with 3 further water molecules", "context": "The cluster is a free molecule that stands for one site of SiGe, with no lattice to hold it. The etchant is met in dilute HF. Clusters and etchants are crossed systematically, so this needn't be a workable etch, and one step's rate isn't a film's etch rate.", "cluster_smiles": "[SiH3][Ge:1]([SiH3])([SiH3])[H:2]", "etchant_smiles": "[FH:3]", "numbered_atoms": "1 is the centre, 2 leaves it, and 3 or an atom like it attacks. Protons on N, O, S and halogens are free to move, so the names are of the starting forms.", "total_charge": 0, "method": {"search": "A learned potential (OrbMol-v2), with a correction for the solvent that we fitted to DFT, searched at random for the complexes, intermediates and saddles, with protons passing directly or by way of the other molecules. It kept only paths on which the named etchant breaks the named bond, though a water may bind the centre too, and which leave the cluster's other bonds whole. So an attack by another of the molecules, on another bond or on a capping group may be faster. Most of that search ran on a quicker network that we taught to copy the potential, which then refined the lowest. All structures are closed shells, so no path by way of radicals, or of the solid's own electrons and holes, was searched.", "structures_and_vibrations": "B3LYP-D4 in PySCF, in a C-PCM continuum of water with SMD's radii (but at least 2 Å for metals), then converged the lowest candidates, followed each saddle downhill to both its ends by relaxations in short steps, and gave the vibrations, by differences of its forces. Its basis is def2-SVP on H to F, and def2-TZVP on heavier atoms without the main groups' f functions, with diffuse functions on N, chalcogens and halogens. Every structure, vibration and energy here is from DFT or beyond. ", "energies": "Final energies are single points by PySCF, in the def2-TZVPD basis with density fitting, in SMD's continuum of water at 25 °C, with SMD18's radii for Br and I and at least 2 Å for each metal. Elements past Kr have def2's scalar-relativistic core potentials, and there is no other relativity, no spin–orbit coupling and no counterpoise correction. The second continuum is C-PCM, with 1.2 times the van der Waals radii (1.32 Å for H, and at least 2.4 Å for metals) and no surface tensions. The values in a vacuum are on the same structures. There most ions with two or more negative charges don't bind their last electrons, which only the basis holds in. CCSD(T) is a composite estimate of its basis limit in a vacuum, with ωB97M-V's solvation energy added: Hartree–Fock in quadruple zeta, MP2's correlation extrapolated from triple and quadruple zeta (both by PySCF), and Psi4's DLPNO-CCSD(T) less its local MP2 in triple zeta, with its normal cut-offs, but for a tight one on pairs and looser ones on triples. The bases are jun-cc-pV(n+d)Z for H, B to F and Al to Cl, cc-pwCVnZ for the d block, and aug-cc-pwCVnZ less its highest diffuse shell for the heavier p block, with core potentials from Cu on. The d block's outer cores and the heavier p block's d shells are correlated, and other cores are frozen. On 14 small reactions of ours, the local approximation was 0.014 eV (0.6% of their mean size) from canonical CCSD(T) on average, and at most 0.04 eV (3%), and bound every complex a little too weakly.", "charges_and_bond_orders": "Charges, Wiberg's bond orders (both in intrinsic atomic orbitals) and frontier levels are ωB97M-V's in SMD. Atoms are numbered by their lines in that point's own structure, and angles are in degrees.", "free_energies": "A free energy adds to each method's energy the zero-point and thermal terms of a rigid rotor and harmonic oscillator, with Grimme's free-rotor entropy for soft modes, at 1 mol/L. Each state is the lowest arrangement that was found for it, with no symmetry number or entropy of conformers, so values are for one bond. Changes of conformer and of hydrogen bonds, the moves of protons away from an intermediate's centre or within the reactants' and products' complexes, and a metal's uptake of water are all taken to be fast.", "barriers_and_rates": "The barrier is the largest rise in free energy along the path, from the separate reactants, their complex, or any intermediate that is reached before that rise's top. B3LYP-D4, with estimated thermal terms, judges which minima off the path are so reached. But where such a minimum seemed deep enough to raise the barrier, and its way in lay within about 30 kJ/mol of that top, ωB97M-V at 25 °C settles it for all methods. Every method's barrier is along the path that is lowest by ωB97M-V, which needn't be its own lowest. Rates are Eyring's, with no tunnelling or recrossing. The continuum is that of pure water at 25 °C at every temperature, which is a rough stand-in for a hot or concentrated bath, and its own entropy is counted in the energy. Bringing molecules together costs a gas's entropy here, so a barrier from the separate reactants probably grows too fast with temperature, by roughly 15 kJ/mol in 100 K, and these rates give no reliable activation energy."}, "known_errors": "These calculations missed their check against measurements, in every method. On 31 measured rates of molecules in water, ωB97M-V's barriers are 13 kJ/mol (17%) off on average, which is over a hundredfold in rate. It orders 49 of 53 clearly different pairs of molecules' rates rightly, but its differences are about as far off as the measured ones are large. Against 19 etch rates of Si, Ge and their compounds, each taken as one site's barrier, it's 27 kJ/mol (30%) off, and orders only 16 of 21 clear pairs rightly, so it doesn't predict selectivities. Its 22 activation energies are 30 kJ/mol (51%) too low on average. No molecule tested an oxidation, fluoride's attack on Si, or any bond of Si or Ge but Si–O, and nothing tested HfO₂, ZrO₂, a low-k film or any III–V compound but AlN. For bonds of Ge, ωB97M-V rightly makes SiGe slower than Si in TMAH, but with a barrier 40 kJ/mol (46%) too high. That of Ge in H₂O₂ is 57 (83%) too high, which wrongly makes it slower than Si there, though it really etches far faster. In our own tests, three new searches in place of the one, with an earlier and less thorough way of following them up, moved 102 barriers by 4 kJ/mol (6%) on average, 13 of them by over 10, and by at most 26. Converging and vibrating the structures again in a triple-zeta basis on every atom moved 21 smaller cases' barriers by 1.2 kJ/mol (1.4%) on average, and by at most 4. The forces leave out the grid's response. Adding it, on a finer grid, moved 34 structures' free energies by 0.3 kJ/mol on average (0.4% of a typical barrier), and by at most 3.", "separate_reactants": {"about": "The zero of every level is the cluster alone at 1 mol/L, and the etchant together with its waters at 1 mol/L, each in the continuum.", "cluster": {"centre": "Ge2", "centre's_charge": -0.13, "centre's_neighbours": [{"atoms": "Ge2–H8", "group": "H, which leaves", "length_ang": 1.547, "bond_order": 0.97, "charge": -0.05}, {"atoms": "Ge2–Si1", "group": "SiH₃", "length_ang": 2.391, "bond_order": 0.99, "charge": 0.45, "angle_from_the_leaving_atom": 108}, {"atoms": "Ge2–Si3", "group": "SiH₃", "length_ang": 2.391, "bond_order": 0.99, "charge": 0.45, "angle_from_the_leaving_atom": 109}, {"atoms": "Ge2–Si4", "group": "SiH₃", "length_ang": 2.391, "bond_order": 0.99, "charge": 0.45, "angle_from_the_leaving_atom": 108}], "highest_filled_eV": -9.609, "lowest_empty_eV": 1.008}, "etchant_with_its_waters": {"molecules": "HF + 3 H₂O", "highest_filled_eV": -11.694}}, "mechanism": "direct: no adduct of the new group was found to lie on the path", "lowest_path_found": [{"point": "the reactants' complex", "molecules": "GeSi₃H₁₀ + HF + 3 H₂O", "free_energy_at_25_C_kJ_per_mol": {"ωB97M-V": 32.1, "PBE0-D3(BJ)": 32.1, "r²SCAN-D4": 32.2, "LC-ωPBE-D3(BJ)": 31.7, "CCSD(T)": 35.2, "ωB97M-V in C-PCM": 37.3}, "energy_without_thermal_terms_by_ωB97M-V_kJ_per_mol": -18.7, "centre": "Ge2", "centre's_charge": -0.13, "centre's_neighbours": [{"atoms": "Ge2–H5", "group": "H, which leaves", "length_ang": 1.549, "bond_order": 0.96, "charge": -0.06}, {"atoms": "Ge2–Si1", "group": "SiH₃", "length_ang": 2.392, "bond_order": 1.0, "charge": 0.45, "angle_from_the_leaving_atom": 108}, {"atoms": "Ge2–Si3", "group": "SiH₃", "length_ang": 2.392, "bond_order": 0.99, "charge": 0.45, "angle_from_the_leaving_atom": 107}, {"atoms": "Ge2–Si4", "group": "SiH₃", "length_ang": 2.391, "bond_order": 0.99, "charge": 0.45, "angle_from_the_leaving_atom": 107}]}, {"point": "saddle 1", "what": "Between the two ends of its descents, Ge2–F6 forms, Ge2–H5 breaks and H20 moves from O7 to H5.", "unstable_mode_per_cm": "1021i", "that_mode_mostly_changes": ["O7–H20", "H5–H20"], "free_energy_at_25_C_kJ_per_mol": {"ωB97M-V": 149.2, "PBE0-D3(BJ)": 146.0, "r²SCAN-D4": 134.9, "LC-ωPBE-D3(BJ)": 151.3, "CCSD(T)": 168.4, "ωB97M-V in C-PCM": 166.5}, "energy_without_thermal_terms_by_ωB97M-V_kJ_per_mol": 112.7, "centre": "Ge2", "centre's_charge": 0.15, "centre's_neighbours": [{"atoms": "Ge2–H5", "group": "H, which leaves", "length_ang": 1.787, "bond_order": 0.45, "charge": -0.21}, {"atoms": "Ge2–Si1", "group": "SiH₃", "length_ang": 2.39, "bond_order": 0.97, "charge": 0.47, "angle_from_the_leaving_atom": 91}, {"atoms": "Ge2–Si3", "group": "SiH₃", "length_ang": 2.386, "bond_order": 0.97, "charge": 0.46, "angle_from_the_leaving_atom": 96}, {"atoms": "Ge2–Si4", "group": "SiH₃", "length_ang": 2.387, "bond_order": 0.97, "charge": 0.46, "angle_from_the_leaving_atom": 96}, {"atoms": "Ge2–F6", "group": "F", "length_ang": 2.127, "bond_order": 0.25, "charge": -0.69, "hydrogen_bonds_accepted": 1, "angle_from_the_leaving_atom": 178}], "other_changing_bonds": [{"atoms": "H5–H20", "length_ang": 1.014, "bond_order": 0.37}, {"atoms": "O7–H20", "length_ang": 1.225, "bond_order": 0.42}], "other_imaginary_modes_counted_as_real_per_cm": ["22i"]}, {"point": "the products' complex", "molecules": "GeSi₃H₉F + H₂ + 3 H₂O", "free_energy_at_25_C_kJ_per_mol": {"ωB97M-V": 25.2, "PBE0-D3(BJ)": 43.6, "r²SCAN-D4": 34.2, "LC-ωPBE-D3(BJ)": 33.5, "CCSD(T)": 37.1, "ωB97M-V in C-PCM": 25.9}, "energy_without_thermal_terms_by_ωB97M-V_kJ_per_mol": -2.0, "centre": "Ge2", "centre's_charge": 0.37, "centre's_neighbours": [{"atoms": "Ge2–H5", "group": "H₂, which leaves", "length_ang": 3.645, "bond_order": 0, "charge": 0.0}, {"atoms": "Ge2–Si1", "group": "SiH₃", "length_ang": 2.394, "bond_order": 0.97, "charge": 0.44}, {"atoms": "Ge2–Si3", "group": "SiH₃", "length_ang": 2.396, "bond_order": 0.97, "charge": 0.44}, {"atoms": "Ge2–Si4", "group": "SiH₃", "length_ang": 2.401, "bond_order": 0.97, "charge": 0.44}, {"atoms": "Ge2–F6", "group": "F", "length_ang": 1.869, "bond_order": 0.51, "charge": -0.64, "hydrogen_bonds_accepted": 0}], "imaginary_modes_counted_as_real_per_cm": ["68i"]}], "barrier": {"at_25_C_kJ_per_mol": {"ωB97M-V": 149.2, "PBE0-D3(BJ)": 146.0, "r²SCAN-D4": 134.9, "LC-ωPBE-D3(BJ)": 151.3, "CCSD(T)": 168.4, "ωB97M-V in C-PCM": 166.5}, "range_over_the_methods_kJ_per_mol": 33.5, "that_range_as_percent_of_ωB97M-V's_barrier": 22, "by_ωB97M-V_it_runs": "from the separate reactants to saddle 1", "its_parts_by_ωB97M-V_kJ_per_mol": {"energy_in_a_vacuum": 188.7, "the_continuum": -76.0, "zero_point_energy": -8.3, "thermal_enthalpy": 4.8, "minus_T_times_entropy": 40.0}, "the_same_rise_by_the_structures'_B3LYP-D4_kJ_per_mol": 146.2}, "rates": [{"celsius": 25, "barrier_by_ωB97M-V_kJ_per_mol": 149.2, "log10_of_the_rate_per_second_with_1_mol_per_L_of_etchant": {"ωB97M-V": -13.3, "PBE0-D3(BJ)": -12.8, "r²SCAN-D4": -10.8, "LC-ωPBE-D3(BJ)": -13.7, "CCSD(T)": -16.7, "ωB97M-V in C-PCM": -16.4}, "log10_of_the_dilute_rate_constant_from_the_separate_reactants_by_ωB97M-V_L_per_mol_s": -13.3}, {"celsius": 80, "barrier_by_ωB97M-V_kJ_per_mol": 157.4, "log10_of_the_rate_per_second_with_1_mol_per_L_of_etchant": {"ωB97M-V": -10.4, "PBE0-D3(BJ)": -10.0, "r²SCAN-D4": -8.3, "LC-ωPBE-D3(BJ)": -10.7, "CCSD(T)": -13.3, "ωB97M-V in C-PCM": -13.0}}], "net_reaction": {"about": "That bond's reaction with the neutral reagent, between separate molecules in the continuum with no explicit water, each at 1 mol/L but for water, which is pure. Against eight measured equilibria, ωB97M-V's net reactions are 28 kJ/mol (109%) too favourable for the four in which HF replaces a borate's OH, and 6 (47%) off on average for the rest. Against the NBS tables (Wagman et al., J. Phys. Chem. Ref. Data 11, Suppl. 2, 1982), ωB97M-V in SMD hydrates a lone HF 14 kJ/mol (43%) too weakly, and a water 4 kJ/mol (16%) too strongly, which by itself makes the side with HF too high.", "smiles": "F + [SiH3][GeH]([SiH3])[SiH3] >> [F][Ge]([SiH3])([SiH3])[SiH3] + [H][H]", "free_energy_at_25_C_kJ_per_mol": {"ωB97M-V": -15.0, "PBE0-D3(BJ)": -6.5, "r²SCAN-D4": -20.0, "LC-ωPBE-D3(BJ)": -8.9, "CCSD(T)": -5.6, "ωB97M-V in C-PCM": -17.6}, "energy_without_thermal_terms_by_ωB97M-V_kJ_per_mol": -9.3}, "starts_in_the_search": 10127, "series": ["Ge–H, with H or SiH₃ on the centre, in which what changes is the number of SiH₃ groups on the centre", "Ge–H, with OH or SiH₃ on the centre, in which what changes is the number of SiH₃ groups on the centre", "Ge–H, with F or SiH₃ on the centre, in which what changes is the number of SiH₃ groups on the centre", "Ge–H, with SiH₃ or GeH₃ on the centre, in which what changes is the number of GeH₃ groups on the centre", "M–H with three M′H₃ groups, in which what changes is the elements M and M′", "Ge(SiH₃)₃–H with each etchant"], "structures_ang": {"the separate cluster": ["Si 1.517 1.681 0.146", "Ge -0.335 0.299 -0.470", "Si 0.434 -1.801 -1.315", "Si -1.781 -0.033 1.405", "H 1.044 3.000 0.644", "H 2.298 1.022 1.225", "H 2.415 1.908 -1.017", "H -1.134 1.016 -1.584", "H 1.203 -2.516 -0.263", "H -0.711 -2.656 -1.726", "H 1.320 -1.600 -2.492", "H -2.950 -0.870 1.029", "H -2.279 1.270 1.921", "H -1.041 -0.719 2.496"], "the reactants' complex": ["Si 1.725 1.162 -2.568", "Ge 2.243 0.245 -0.420", "Si 1.913 -2.123 -0.452", "Si 1.016 1.408 1.271", "H 3.748 0.493 -0.149", "F -2.467 -0.169 2.805", "O -0.981 -1.438 1.388", "O -3.505 1.144 0.562", "O -1.928 -0.549 -0.943", "H 1.995 2.623 -2.606", "H 2.519 0.505 -3.639", "H 0.281 0.946 -2.856", "H 0.599 -2.470 -1.049", "H 1.995 -2.702 0.913", "H 2.977 -2.744 -1.286", "H 1.582 2.776 1.414", "H 1.117 0.723 2.585", "H -0.413 1.537 0.896", "H -1.263 -1.184 0.463", "H -1.831 -0.738 2.239", "H -1.111 -2.397 1.454", "H -3.206 0.800 1.428", "H -3.218 2.070 0.549", "H -1.286 -0.056 -1.477", "H -2.501 0.139 -0.522"], "saddle 1": ["Si 0.336 2.961 -0.119", "Ge -0.079 0.608 -0.079", "Si -1.878 -0.273 -1.375", "Si 0.940 -0.724 1.619", "H 1.187 0.318 -1.307", "F -1.580 1.027 1.368", "O 1.759 -1.694 -2.105", "O 0.099 -3.499 -1.214", "O -1.162 2.350 3.592", "H -0.910 3.673 -0.506", "H 0.735 3.413 1.239", "H 1.411 3.329 -1.077", "H -1.428 -0.777 -2.699", "H -2.887 0.795 -1.594", "H -2.522 -1.390 -0.636", "H 2.238 -1.298 1.177", "H 0.029 -1.843 1.977", "H 1.173 0.106 2.828", "H -0.385 2.900 3.415", "H 1.434 -0.604 -1.650", "H 1.112 -2.383 -1.733", "H 2.634 -1.902 -1.731", "H -0.667 -3.605 -1.801", "H -0.281 -3.338 -0.335", "H -1.308 1.851 2.745"], "the products' complex": ["Si 1.229 1.408 -0.897", "Ge -0.895 0.304 -0.903", "Si -2.757 1.521 -0.011", "Si -0.926 -2.067 -0.530", "H -0.992 3.829 -1.827", "F -1.290 0.287 -2.730", "O 1.587 -1.349 2.426", "O -0.350 0.417 1.720", "O 3.133 -2.192 0.302", "H 1.151 2.655 -0.095", "H 1.623 1.754 -2.288", "H 2.267 0.523 -0.312", "H -3.650 1.960 -1.115", "H -3.533 0.657 0.914", "H -2.280 2.716 0.729", "H -1.138 -2.390 0.902", "H -2.035 -2.650 -1.330", "H 0.353 -2.676 -0.981", "H -1.147 3.377 -2.420", "H 1.169 -2.140 2.799", "H 2.123 -1.679 1.665", "H 0.375 -0.205 1.987", "H -0.085 1.282 2.068", "H 3.480 -3.090 0.425", "H 2.589 -2.251 -0.500"]}, "run_times": ["search by a learned potential (OrbMol-v2) plus a model of solvation (25 atoms): 703 s on 32 vCPUs (AMD EPYC).", "convergence of saddles, with the descents to their ends, by B3LYP-D4 in C-PCM water, in PySCF (25 atoms): 845 s on 8 vCPUs (AMD EPYC).", "relaxation of the lowest candidates by B3LYP-D4 in C-PCM water, in PySCF, 2 runs (25 atoms): 479 to 555 s each on 8 vCPUs (AMD EPYC).", "vibrations by B3LYP-D4 in C-PCM water, in PySCF, 5 runs (14 to 25 atoms): 105 to 1,016 s each on 16 vCPUs (AMD EPYC).", "search by a learned potential (OrbMol-v2) plus a model of solvation, 3 runs (11 to 14 atoms): 23 to 238 s each on 16 vCPUs (AMD EPYC).", "relaxation of the lowest candidates by B3LYP-D4 in C-PCM water, in PySCF, 5 runs (2 to 14 atoms): 12 to 122 s each on 4 vCPUs (AMD EPYC).", "vibrations by B3LYP-D4 in C-PCM water, in PySCF, 3 runs (2 to 11 atoms): 4 to 113 s each on 4 vCPUs (AMD EPYC).", "search by a learned potential (OrbMol-v2) plus a model of solvation, 2 runs (2 atoms): 11 to 13 s each on 4 vCPUs (AMD EPYC).", "def2-TZVPD single points in PySCF, in four functionals in SMD water, and in ωB97M-V also in C-PCM and a vacuum, 8 runs (2 to 25 atoms): 5 to 610 s each on 4 vCPUs (AMD EPYC, Intel Xeon)."]}